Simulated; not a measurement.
{"formula": "MoNi2Pd5", "space_group": "Pbam", "property": "optical response and colour of a metal", "method": {"name": "r²SCAN", "program": "dft", "known_error": "In our tests on 21 metals, its reflectance near 633 nm missed the measured one by 4 percentage points in the median, but by 19 to 28 in copper, TiN and AuAl₂, and in an earlier test by 38 in VN."}, "notes": ["The spectrum is that of independent particles, without local fields or spin–orbit coupling. The free electrons' damping isn't calculated, but taken as 0.1 eV. The transitions between bands are smeared by 0.1 eV, and their lifetimes, which would smooth peaks and dips, are left out.", "A reflectance is a flat surface's at normal incidence, and the colour is that of its mirror reflection in daylight. They and ε are means over polarisations. The film is free-standing and has that mean ε, and the sunlight is AM1.5G. The sphere is far smaller than the wavelength, and a value for a range is a mean over photon energy.", "The lowest plasmon is taken as the first energy at which ε₁ rises through zero with an ε₂ under 2, or under 5 if that zero is sharp. The strongest peak of energy loss can lie far higher. Over 8 eV ε₁ often grazes zero, so the plasmon can be many eV wide, and another zero could have counted. Its energy hasn't been tested against measurement."], "structure": {"cell": {"a": 5.419, "b": 10.813, "c": 3.785}, "sites": [["Mo", "2a", 0, 0, 0], ["Ni", "4h", 0.2419, 0.1184, 0.5], ["Pd", "2c", 0, 0.5, 0], ["Pd", "4g", 0.0071, 0.2446, 0], ["Pd", "4h", 0.2464, 0.878, 0.5]], "relaxed_in": "r²SCAN", "starting_structure": "a calculated one from the Alexandria database"}, "values": {"unscreened_plasma_energy_of_free_electrons_eV": 3.34, "least_unscreened_plasma_energy_over_polarisations_eV": 2.56, "polarisation_of_plasmon_and_onset": "along a", "lowest_plasmon_eV": 8.34, "interband_onset_eV": null, "reflectance_percent": {"450 nm": 69, "550 nm": 73, "633 nm": 73, "650 nm": 73}, "permittivity_at_633_nm": {"ε1": -20, "ε2": 36}, "interband_ε2": {"0.5 eV": 95, "0.75 eV": 99, "1 eV": 94, "1.25 eV": 73, "1.5 eV": 60, "2 eV": 35, "3 eV": 15, "5 eV": 5.5}, "plasmonic_quality_−ε1/ε2_at_633_nm": 0.55, "colour_CIELAB": {"L*": 88, "a*": -1, "b*": 3, "C*": 3}, "sunlight_absorbed_by_an_opaque_piece_percent": 27, "daylight_through_a_10_nm_film_percent": 12, "width_of_hyperbolic_range_eV": 0.0, "absorption_of_a_small_sphere_in_water_um2_per_um3": {"400 to 700 nm": 9.9, "700 to 1350 nm": 2.1}, "mean_interband_ε2_from_800_to_2500_nm": 84}, "ground_state": {"method": "r²SCAN", "program": "dft", "energy_above_hull_meV_per_atom": 72, "magnetic_order": "none"}, "notes_on_the_results": {"notes": ["The free electrons' plasma energy is 3.34 eV (4.0 along a, 2.6 along b and 3.3 along c). The plasmon is given for light polarised along a, where the crystal conducts best. That polarisation's ε₁ first rises through zero at 0.39 eV, but with an ε₂ of 135 that is too damped to count as a plasmon. The lowest zero that is sharp, or has little loss, is the plasmon at 8.34 eV.", "For light polarised along a, the ε₂ of the transitions between bands is already over 1 at 0.3 eV, the lowest energy that is looked at, so no onset is given. A clear window, in which it stays under 1 just above the plasmon, is looked for only where the plasmon lies under 5 eV.", "The absorption of a small sphere of it in water has no strong, clear peak between 0.5 and 5 eV, but rises to 96 μm² per μm³ by 5 eV. The sphere's plasmon needs ε₁ near −3.5 and a small ε₂.", "From 0.92 eV to 1.33 eV, ε₁ is negative for one polarisation and positive for another, and that is the widest of several such stretches. But to count as hyperbolic it has to be larger in size than ε₂ in both, and no such range is 0.05 eV wide. Within that stretch it comes nearest at 1.16 eV, where ε is −19 + 77i along a, 14 + 74i along b and −20 + 91i along c."]}, "run_times": {"this_property": ["r²SCAN single point with independent-particle optics (16 atoms, 270 k-points, 135-point k-mesh for the optics, 291 bands, k·p interpolation between the k-points): 10 min on 4 vCPUs (Intel Xeon)."]}}